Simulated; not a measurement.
{"formula": "Cu2MgSiS4", "space_group": "Pmn2_1", "property": "barrier to an ion's migration", "of": {"ion": "Cu", "charge": 1, "mechanism": "vacancy", "path": "the easiest that leads in all three directions"}, "method": {"name": "r²SCAN in a supercell, on paths from nudged elastic bands in the learned potential PET-MAD", "program": "The DFT code, with UPET 0.3.1 and ASE 3.30 for the paths"}, "notes": ["The barrier is the least energy, above the lowest form of one isolated vacancy, at which the hops that were found join into one network in three directions. The energy to make the vacancy, its binding to other defects, and zero-point motion are left out.", "The supercell has 64 atoms and repeats every 11.7 Å, with the crystal's lattice held. The vacancy is made by removing Cu⁺, against a uniform background charge, so no polaron goes with it.", "The potential's own figures and the size corrections come from structures that the learned potential PET-MAD relaxed and DFT didn't. The potential was trained on r²SCAN, and has no notion of charge.", "Each energy has its own size correction, for the strain between the defect and its periodic copies, which the potential finds in a cell of 256 atoms.", "The search follows a limited number of forms and hops, and can miss a lower path.", "Fixed settings of the search for hops, unless a run says otherwise: BFGS relaxes the defect's forms to 0.015 eV/Å or for 150 steps, whichever comes first. Each hop is first relaxed halfway along, in up to 5 of the roomiest ways past the atoms in between. Only hops that may bear on a barrier, and a few more, get a band, by one of those ways. Another way gets one only if its middle lies below that band's top, so a lower way can be missed. A band starts with 5 to 9 images between its ends, and has springs of 1 eV/Å² and the improved tangent. FIRE moves it to 0.3 eV/Å or for 25 steps, and then, with its top image climbing and looser limits for the others, to 0.04 eV/Å or for 80 steps. A band that passes a resting place is split there. A top image that hasn't settled is then moved on its own, by BFGS. A hop is given up if its ends relax to other places, if over 0.12 eV/Å is left on its top image, or if an atom jumps over 2.2 Å between images. In a larger cell BFGS relaxes each form and saddle to 0.01 eV/Å or for 110 steps, with a saddle kept from moving along its band. Any band still running 120 minutes into the search is stopped, and so is any relaxation at 180 minutes.", "Fixed settings of DFT's correction of a hop: it takes up to 10 quasi-Newton steps, which start from the potential's force constants and move no atom over 0.2 Å. They end once the next is predicted to change the energy by under 0.02 eV, or 0.06 after the last that is allowed, and that change is added. A saddle whose first forces reach 0.15 eV/Å (rms) is also tested by a step off it, if any step is left.", "The remaining notes are on the crystal's structure and ground state.", "r²SCAN puts Cu's and Ag's filled d levels too high, so such a compound's gap is typically 0.6 to 1.1 eV too narrow, and can close."], "values": {"barrier_in_all_three_directions_eV": 1.34, "hops_calculated_in_DFT": [{"between": "two Cu sites", "length_Å": 5.17, "saddle_above_the_lowest_form_eV": 1.34}], "neighbours_of_the_moving_ion": {"at_the_limiting_saddle": "3 S at 2.28 to 2.37 Å and 2 Mg at 2.63 to 2.87 Å", "nearest_other_atom_there": "Si at 2.69 Å", "nearest_S_there_had_they_not_moved": "2.24 to 2.44 Å", "nearest_S_when_it_is_on_its_lattice_site": "4 at 2.29 to 2.32 Å"}, "size_correction_in_the_barrier_eV": -0.03, "by_the_learned_potential_alone": {"barrier_in_all_three_directions_eV": 1.27, "energies_along_the_limiting_hop_without_size_correction_eV": [0.0, 0.19, 0.55, 0.99, 1.18, 1.31, 1.24, 1.01, 0.52, 0.17, 0.0], "limiting_hop_bows_by_Å": 0.2}}, "structure": {"cell": {"a": 7.543, "b": 6.406, "c": 6.17}, "sites": [["Cu", "4b", 0.2479, 0.1766, 0], ["Mg", "2a", 0, 0.3439, 0.4897], ["Si", "2a", 0, 0.678, 0.9919], ["S", "2a", 0, 0.3587, 0.889], ["S", "2a", 0, 0.6953, 0.3389], ["S", "4b", 0.2284, 0.8379, 0.8691]], "relaxed_in": "r²SCAN", "starting_structure": "a measured one from the Crystallography Open Database"}, "ground_state": {"method": "r²SCAN", "program": "dft", "energy_above_hull_meV_per_atom": 2, "magnetic_order": "none"}, "notes_on_the_results": {"notes": ["For the vacancy, DFT's energy is that of a structure which the potential relaxed and DFT didn't, since DFT's forces on it were already small. The path also needs 2 other kinds of hop, with lower saddles, which this calculation left to the potential.", "On the potential's vacancy and saddle, r²SCAN found forces of 0.04 eV/Å (rms). Relaxing the saddle in r²SCAN moved atoms by up to 0.10 Å. That took 1 step for the saddle.", "Of 7 candidate hops, the potential has a finished band for each. With no correction for the cell's size, it has the limiting hop's top at 1.31 eV. The lowest hops that this calculation left to the potential are one of 3.83 Å, with its top at 0.82 eV; one of 3.74 Å along a, at 0.94 eV; one of 3.80 Å along a, at 0.95 eV.", "The easiest path, which crosses the crystal along c, takes 0.85 eV, by a calculation that rests partly on structures which only the potential relaxed.", "In the supercell the potential has 0.82 eV for the saddle that limits its own easiest path, and on the same structures, with no atom moved, a second potential, PET-OMat, has 0.82 eV."]}, "run_times": {"this_property": ["The learned potential PET-MAD, relaxations and nudged elastic bands for a vacancy's hops, then single points of the smaller cell in PET-OMat (63 atoms, at least 7 paths, minima and saddles relaxed again with 255 atoms): 3.6 min on 16 vCPUs (AMD EPYC).", "The learned potential PET-MAD, finite-difference Hessian to precondition DFT's steps, 2 runs (63 atoms): 42 to 46 s each on 4 vCPUs.", "r²SCAN single point, 3 runs (63 atoms, 1 k-point, charged cell): 21 to 32 s each on 4 vCPUs (AMD EPYC), summing to 82 s.", "Together these used 69 vCPU-minutes."]}}